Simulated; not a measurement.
{"formula": "NaGaO2", "space_group": "Pna2_1", "property": "lattice thermal conductivity", "of": {"temperature_K": 600}, "method": {"name": "the phonons' Boltzmann equation with three-phonon, four-phonon and isotope scattering, and wave-like tunnelling between branches, on forces from r²SCAN", "program": "The DFT code, phono3py 4.13 and FourPhonon 1.3, with our own scripts for the force constants", "known_error": "In our test of r²SCAN near 300 K on 7 crystals with such strongly damped phonons, it was typically a factor of 1.4 from the measured value, and mostly too low."}, "notes": ["The conductivity is a mean over directions, for the perfect lattice as it is at 0 K, whether or not that survives to this temperature.", "The force constants were fitted to the forces in 86 randomly displaced supercells, with Born charges found by perturbation theory with r²SCAN.", "The strongest bonds set the cubic forces' share, which says little of a loosely held atom.", "The carriers' medians are weighted by the heat that each mode carries, and that of the free path needn't be the product of the other two. These medians follow whichever modes still carry the heat, so more scattering can raise them.", "Branches are counted from the lowest at each wavevector.", "The phonons' mesh has 441 wavevectors, and a listed mode's share of the heat is that of all its equivalent wavevectors together. The modes nearest Γ also stand for the longer waves that the mesh misses, so their shares, and those of the lowest frequencies, depend on the mesh.", "Tunnelling between branches is in the conductivity, and is left out of the shares of the heat and of the medians.", "An element's sites are numbered in the order in which the structure lists them.", "Wavevectors q are in the reciprocal axes of the conventional cell.", "The remaining notes are on the crystal's structure and ground state.", "The gap in r²SCAN is typically 20 to 30% too narrow, by our tests."], "caution": "Some of these results are doubtful; see the notes after them.", "values": {"conductivity_W_per_m_K": 4.5, "conductivity_by_axis_W_per_m_K": {"a": 3.9, "b": 5.0, "c": 4.7}, "isotopically_pure_conductivity_W_per_m_K": 4.5, "conductivity_in_100_nm_grains_W_per_m_K": 3.5, "conductivity_by_axis_within_one_100_nm_grain_W_per_m_K": {"a": 3.1, "b": 3.8, "c": 3.6}, "frequency_below_which_heat_is_carried_in_100_nm_grains_cm-1": {"50%": 76, "90%": 197}, "percent_of_heat_by_the_lowest_three_branches_in_100_nm_grains": 61, "lattice_thermal_diffusivity_mm2_per_s": 1.5, "isochoric_heat_capacity_MJ_per_m3_K": 2.94, "heat_carriers": {"median_free_path_nm": 22, "median_speed_km_per_s": 2.9, "median_lifetime_ps": 6.7, "percent_of_heat_capacity_that_carries_half_the_heat": 0.91}, "frequency_below_which_heat_is_carried_cm-1": {"50%": 61, "90%": 182}, "percent_of_heat_by_frequency_cm-1": {"0 to 25": 11, "25 to 50": 26, "50 to 75": 23, "75 to 100": 12, "100 to 125": 7, "125 to 150": 5, "150 to 175": 4, "175 to 200": 4, "200 to 225": 3, "over 225": 4}, "percent_of_heat_by_branch": {"1": 26, "2": 29, "3": 16, "4": 4, "5": 4, "6": 2, "7 to 48": 20}, "modes_that_carry_the_most_heat": [{"branch": 2, "at": "q = (0, 1/7, 0)", "equivalent_wavevectors": 2, "frequency_cm-1": 24, "speed_km_per_s": 3.6, "lifetime_ps": 61, "percent_of_heat": 2.9}, {"branch": 2, "at": "q = (0, 0, 1/9)", "equivalent_wavevectors": 2, "frequency_cm-1": 25, "speed_km_per_s": 3.5, "lifetime_ps": 54, "percent_of_heat": 2.6}, {"branch": 1, "at": "q = (1/7, 1/7, 1/9)", "equivalent_wavevectors": 8, "frequency_cm-1": 31, "speed_km_per_s": 3.2, "lifetime_ps": 18, "percent_of_heat": 2.4}, {"branch": 1, "at": "q = (0, 1/7, 0)", "equivalent_wavevectors": 2, "frequency_cm-1": 24, "speed_km_per_s": 3.6, "lifetime_ps": 50, "percent_of_heat": 2.3}, {"branch": 2, "at": "q = (1/7, 0, 0)", "equivalent_wavevectors": 2, "frequency_cm-1": 31, "speed_km_per_s": 3.5, "lifetime_ps": 33, "percent_of_heat": 2.1}, {"branch": 2, "at": "q = (0, 1/7, 1/9)", "equivalent_wavevectors": 4, "frequency_cm-1": 29, "speed_km_per_s": 3.2, "lifetime_ps": 29, "percent_of_heat": 2.0}, {"branch": 2, "at": "q = (1/7, 1/7, 0)", "equivalent_wavevectors": 4, "frequency_cm-1": 34, "speed_km_per_s": 3.1, "lifetime_ps": 27, "percent_of_heat": 2.0}, {"branch": 2, "at": "q = (1/7, 1/7, 1/9)", "equivalent_wavevectors": 8, "frequency_cm-1": 41, "speed_km_per_s": 3.2, "lifetime_ps": 14, "percent_of_heat": 1.9}], "heat_capacity_weighted_anharmonic_linewidth_percent_of_frequency": 4.2, "cubic_forces_at_classical_thermal_displacements_percent_of_harmonic": 27, "four_phonon_percent_of_heat_carrying_phonons_scattering": 14, "tunnelling_percent_of_conductivity": 14}, "structure": {"cell": {"a": 5.516, "b": 7.189, "c": 5.284}, "sites": [["Na", "4a", 0.0673, 0.1225, 0], ["Ga", "4a", 0.0639, 0.6262, 0.0159], ["O", "4a", 0.0398, 0.5888, 0.3617], ["O", "4a", 0.1124, 0.1632, 0.4353]], "relaxed_in": "r²SCAN", "starting_structure": "a measured one from the Crystallography Open Database"}, "ground_state": {"method": "r²SCAN", "program": "dft", "energy_above_hull_meV_per_atom": 0, "magnetic_order": "none"}, "notes_on_the_results": {"notes": ["The conductivity would be 16% higher without four-phonon scattering, and unchanged in the relaxation-time approximation.", "Our own correction for the longest sound waves, which phono3py's mesh samples poorly, gives 12% of the conductivity.", "The grains' walls are taken to scatter every phonon. The conductivity in grains includes 0.62 W/(m K) of tunnelling, which was calculated again with the walls' scattering added to the modes' widths. The values by axis within one grain include tunnelling.", "Tunnelling isn't calculated again for the mean values without four-phonon scattering and with one isotope of each element, but is held at 0.62 W/(m K).", "By the fitted force constants, the lowest optical mode at Γ is 108 cm⁻¹, with 55% of its kinetic energy on Ga, 29% on O (18% on O1 and 10% on O2) and 16% on Na; and the lowest mode of the waves that double the cell, at q = (1/2, 1/2, 0), is 71 cm⁻¹, with 52% of its kinetic energy on Ga, 28% on O (19% on O1) and 21% on Na. A mode can be low because its atoms are heavy, so these shares needn't show which atom is held most loosely.", "At 600 K its phonons are strongly damped. Heat then also shifts their frequencies, which is left out, and can change the value by a third or more.", "A separate calculation of its harmonic spectrum, by frozen waves, found no imaginary mode at its own wavevectors."]}, "run_times": {"this_property": ["Drawing of randomly displaced supercells: 2 s on 4 vCPUs (AMD EPYC).", "r²SCAN single point, 60 runs: from 6 s (64 atoms, 2×2×2 k-mesh) to 18 s (80 atoms, 2×2×2 k-mesh) on 16 vCPUs, summing to 11 min.", "r²SCAN single point, 30 runs: from 15 s (48 atoms, 6 k-points) to 26 s (64 atoms, 4 k-points) on 4 vCPUs (AMD EPYC), summing to 10 min.", "r²SCAN DFPT permittivity and Born charges with their ground state (16 atoms, 48 k-points, further k-points of its own for the field's response): 19 s on 16 vCPUs (Intel Xeon).", "phono3py and FourPhonon, phonon Boltzmann transport with three-phonon scattering and randomly sampled four-phonon processes, after a fit of force constants to given forces (16 atoms, 441 three-phonon q-points): 2.8 min on 16 vCPUs (Intel Xeon).", "Together these used 4.5 vCPU-hours."]}}